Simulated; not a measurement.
{"formula": "Ba3PtIn", "space_group": "C2/m", "property": "plasma frequency and Fermi velocity", "method": {"name": "r²SCAN", "program": "The DFT code and BoltzTraP2 26.3.1", "known_error": "In our tests on 28 metals, its plasma frequencies missed the measured ones by 13% in the median and were mostly too high, most of all in the magnets Fe and FeSn, at 1.7 and 2.6 times the measured."}, "notes": ["BoltzTraP2 interpolated the bands from 1016 irreducible k-points. The sums over the Fermi surface are at 300 K, without spin–orbit coupling. The plasma frequency is Drude's, unscreened. All electrons are taken to have one mean free path λ, which isn't calculated. Correlations that make electrons heavier are left out."], "structure": {"cell": {"a": 17.51, "b": 4.682, "c": 12.522, "beta": 122.8}, "sites": [["Ba", "4i", 0.1295, 0, 0.4602], ["Ba", "4i", 0.3446, 0, 0.1911], ["Ba", "4i", 0.3696, 0, 0.8261], ["Pt", "4i", 0.2601, 0, 0.3565], ["In", "4i", 0.0576, 0, 0.9144]], "relaxed_in": "r²SCAN", "starting_structure": "a calculated one from the Alexandria database"}, "values": {"plasma_frequency_eV": 1.97, "rms_fermi_velocity_1e5_m_per_s": 3.02, "resistivity_times_mean_free_path_1e-16_ohm_m2": 43.2, "lowest_plasma_frequency_eV": 1.56, "highest_plasma_frequency_eV": 2.4, "resistivity_times_mean_free_path_along_best_axis_1e-16_ohm_m2": 33.0, "resistivity_times_mean_free_path_along_worst_axis_1e-16_ohm_m2": 58.2}, "ground_state": {"method": "r²SCAN", "program": "dft", "energy_above_hull_meV_per_atom": 75, "magnetic_order": "none"}, "notes_on_the_results": {"notes": ["The plasma frequency is 2.40 eV along b, 1.85 at 7° from the normal to the ab plane and 1.56 at 7° from a, with a root mean square of 1.97. On their own k-mesh, these sums have 0.70 states per eV and atom at the Fermi level.", "The resistivity times λ is 33.0 × 10⁻¹⁶ Ω m² along b, 45.4 normal to the ab plane and 58.2 along a, with a harmonic mean of 43.2."]}, "run_times": {"this_property": ["r²SCAN single point with band energies, 7 runs (10 atoms, 108 k-points): from 14 s (bands at 58 k-points) to 50 s (bands at 1,016 k-points) on 16 vCPUs (AMD EPYC), summing to 3.2 min.", "BoltzTraP2, band interpolation and Boltzmann transport, 4 runs (10 atoms, 6 bands): from 2 s (58 irreducible k-points) to 6 s (1,016 irreducible k-points) on 4 vCPUs (AMD EPYC), summing to 14 s.", "Together these used 52 vCPU-minutes."]}}